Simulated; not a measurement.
{"formula": "HfTiCoCu", "space_group": "F-43m", "property": "magnetocrystalline anisotropy and orbital moments", "method": {"name": "r²SCAN with spin–orbit coupling, by second variation with a local stand-in for r²SCAN's exchange–correlation kernel in the spins' response", "program": "dft", "known_error": "We haven't tested its orbital moments against measurements."}, "notes": ["Orbital moments are means over a site's atoms, within atomic spheres, in second variation, and positive where parallel to the atom's spin.", "The finest k-mesh has 729 points, with 46 empty bands and a smearing of 0.1 eV.", "The remaining notes are on the crystal's structure and ground state.", "r²SCAN puts the magnetic metals Cr, Fe and Co too low in energy beside many of their compounds, so one that has been made can seem unstable, most of all where that element is among its competing phases.", "r²SCAN can give a metal moments that are too large, or that the real one lacks, and can choose the wrong order."], "structure": {"cell": {"a": 6.241}, "sites": [["Hf", "4a", 0, 0, 0], ["Ti", "4b", 0.5, 0.5, 0.5], ["Co", "4c", 0.25, 0.25, 0.25], ["Cu", "4d", 0.75, 0.75, 0.75]], "relaxed_in": "r²SCAN", "starting_structure": "a calculated one from the Alexandria database"}, "values": {"anisotropy_constant_MJ_per_m3": null, "orbital_moments_μB": {"spins along a": {"Hf": 0.002, "Ti": -0.049, "Co": 0.064, "Cu": 0.008}}}, "ground_state": {"method": "r²SCAN", "program": "dft", "energy_above_hull_meV_per_atom": 78, "magnetic_order": "ferrimagnetic"}, "notes_on_the_results": {"notes": ["Spin–orbit coupling is added to the collinear state by second variation. In r²SCAN the spin moments within atomic spheres are Hf −0.20, Ti −0.67, Co 1.54, Cu −0.08 μB.", "The crystal and its order are cubic, so to second order in the coupling no direction is favoured. The fourth-order constant that is left isn't calculated. In a metal it is usually some hundredths of a MJ/m³, but can be much more where an atom has a large orbital moment."]}, "run_times": {"this_property": ["r²SCAN single point with force-theorem magnetic anisotropy (4 atoms, 9×9×9 k-mesh, spin-polarised): 71 s on 4 vCPUs (Intel Xeon)."]}}